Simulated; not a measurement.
{"formula": "Ba2Se3", "space_group": "C2/m", "property": "band gap under pressure", "method": {"name": "r²SCAN+rVV10, from cells of slightly less and more volume with the shape and atoms relaxed, at 0 K", "program": "dft", "known_error": "In our tests of r²SCAN on nine mostly stiff crystals without moments, the gap's dE/d ln V was on average 1.0 eV from the measured one and its dE/dP 7 meV per GPa, though a soft crystal's error per GPa can be many times that."}, "notes": ["The remaining notes are on the crystal's structure and ground state.", "The gap in r²SCAN+rVV10 is typically 20 to 30% too narrow, by our tests."], "caution": "Some of these results are doubtful; see the notes after them.", "structure": {"cell": {"a": 8.2, "b": 6.224, "c": 6.689, "beta": 100.14}, "sites": [["Ba", "4i", 0.3171, 1, 0.7666], ["Se", "2a", 0, 1, 0], ["Se", "4i", 0.287, 1, 0.2739]], "relaxed_in": "r²SCAN+rVV10", "starting_structure": "a calculated one from the Alexandria database"}, "values": {"gap_slope_with_pressure_meV_per_GPa": null, "gap_slope_with_log_volume_eV": null, "least_direct_gap_slope_with_log_volume_eV": null, "hydrostatic_bulk_modulus_GPa": null}, "ground_state": {"method": "r²SCAN+rVV10", "program": "dft", "energy_above_hull_meV_per_atom": 70, "band_gap_eV": 1.51, "magnetic_order": "none"}, "notes_on_the_results": {"notes": ["Under pressure the cell's shape doesn't follow smoothly, so the numbers that follow may be far off, and don't count as results. With 2% less and more volume (steps of 0.02 in ln V), and the shape and atoms relaxed, the pressure changes by +0.82 and −0.72 GPa, which is a bulk modulus of 38.4 GPa. Each 1% of volume changes a by 0.32%, b by 0.35% and c by 0.27%, and the angles too. The r²SCAN+rVV10 gap changes by +8 meV when squeezed and by −20 meV when stretched. Those make no single slope. The squeezed side alone gives a dE/d ln V of −0.42 eV and the stretched side −0.99, and neither counts as a result. The least direct gap changes by −26 meV when squeezed and by −35 meV when stretched. Those make no single slope. The squeezed side alone gives a dE/d ln V of 1.30 eV and the stretched side −1.76, and neither counts as a result.", "The remaining notes are on the crystal's structure and ground state.", "The crystal's relaxation began in space group P-1 with 5 atoms in the primitive cell, and ended within 0.03 Å of the higher symmetry of space group C2/m."]}, "run_times": {"this_property": ["r²SCAN+rVV10 relaxation in a fixed cell, 11 runs (5 atoms, 245 k-points): from 9 s (1 step) to 17 s (4 steps) on 16 vCPUs (AMD EPYC), summing to 2.5 min.", "r²SCAN+rVV10 single point with band energies, 3 runs (5 atoms, 60 k-points, bands at 93 k-points): 12 to 17 s each on 4 vCPUs, summing to 45 s.", "Together these used 42 vCPU-minutes."]}}